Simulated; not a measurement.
{"formula": "Sc2O3", "space_group": "Ia-3", "property": "a dopant's or impurity's charge states, levels and formation energy", "of": {"defect": "interstitial Mo"}, "series": ["Guests between the atoms in Sc2O3 (Ia-3)", "Mo between the atoms in different crystals"], "results": {"r²SCAN": {"method": {"name": "r²SCAN supercell at one k-point, searched from several starting structures in PBEsol, with more supplied afterwards, corrected for its size, and set against HSE06's band edges, with the energies of the states that are stable or nearly so from a larger supercell of 160 atoms", "program": "VASP 6.6.1 for the supercells and the alignment of the band edges, and our DFT code for the host's permittivities, gap in HSE06 and competing phases, with our own scripts for the search, the relaxations and the size correction", "known_error": "As it's run here, against 10 measured levels of interstitials (all in Si or Ge), this method was 0.08 eV off on average, or 7% of the gap (18% at worst), where guessing mid-gap is 27% off. Any that it didn't find in the gap (2) count as at its edge. That passed our mark. As it's run here, against 33 measured levels of 4d and 5d metals on a site (21 in Si or Ge), this method was 0.18 eV off on average, or 14% of the gap (35% at worst), and mostly too high, where guessing mid-gap is 26% off. Any that it didn't find in the gap (5) count as at its edge. That passed our mark. The tests of the method as it's run here weren't blind: the calculation, and our rules for which values count, were refined after results on those cases had been seen, though nothing was fitted to them. Formation energies were checked only for 8 interstitial 3d metals in Si, and were 0.43 eV (16%) from measured ones on average, and mostly too low.", "formation_energies": "They are VASP's, all lowered by 0.23 eV, which is our DFT code's difference from it on single points at a charge of +3, each with its own elements. That is because VASP's PAW files here are lighter."}, "values": {"host_band_gap_in_HSE06_eV": 5.69, "stable_charges": [6, 5, 3, 1, 0], "further_charges_may_be_stable": true, "transition_levels": [{"charges": "+6/+5", "above_valence_band_eV": 1.05, "below_conduction_band_eV": 4.65}, {"charges": "+5/+3", "above_valence_band_eV": 1.65, "below_conduction_band_eV": 4.04}, {"charges": "+3/+1", "above_valence_band_eV": 2.89, "below_conduction_band_eV": 2.8}, {"charges": "+1/0", "above_valence_band_eV": 4.11, "below_conduction_band_eV": 1.58}], "formation_energy_with_fermi_level_at_valence_band_top_eV": {"+6": -9.14, "+5": -8.09, "+4": -6.42, "+3": -4.79, "+2": -1.89, "+1": 0.99, "0": 5.1}, "formation_energy_with_fermi_level_in_mid_gap_eV": 3.75, "growth_for_these_energies": {"favours_the_defect": "most", "chemical_potentials_from_elements_at_0_K_eV": {"Mo": 0.0}, "in_equilibrium_with": ["elemental Mo"]}, "unpaired_electrons": {"+6": 0, "+5": 1, "+3": 3, "+1": 1, "0": 0}}, "bader_charges": {"method": "Bader's partition of r²SCAN's density in our DFT code, on VASP's structures and spins, in units of e. They are usually much smaller than formal charges.", "by_the_cell's_charge": {"+6": {"guest": 2.84, "nearest_neighbours": [{"element": "O", "count": 6, "mean_charge": -1.22, "in_the_perfect_crystal": -1.4}]}, "+5": {"guest": 2.55, "nearest_neighbours": [{"element": "O", "count": 6, "mean_charge": -1.27, "in_the_perfect_crystal": -1.4}]}, "+3": {"guest": 1.82, "nearest_neighbours": [{"element": "O", "count": 6, "mean_charge": -1.36, "in_the_perfect_crystal": -1.4}]}, "+1": {"guest": 1.06, "nearest_neighbours": [{"element": "Sc", "count": 6, "mean_charge": 2.0, "in_the_perfect_crystal": 2.09}, {"element": "O", "count": 6, "mean_charge": -1.37, "in_the_perfect_crystal": -1.4}]}, "0": {"guest": 0.69, "nearest_neighbours": [{"element": "Sc", "count": 6, "mean_charge": 1.97, "in_the_perfect_crystal": 2.09}, {"element": "O", "count": 6, "mean_charge": -1.38, "in_the_perfect_crystal": -1.4}]}}}, "second_code": {"method": "Our DFT code repeated the stable states in r²SCAN as single points on VASP's structures and spins, with its own PAW files and its own energies of the elements. It then searched each for a lower electronic state, with the spin free and the atoms held. The structures, the band edges, any change in a larger supercell and any hydrogen-like estimate are taken from the first calculation, so those aren't checked.", "levels_above_valence_band": {"(+6/+5)": {"VASP_eV": 1.05, "dft_eV": 1.1, "difference_as_percent_of_the_gap": 0.9}, "(+5/+3)": {"VASP_eV": 1.65, "dft_eV": 1.67, "difference_as_percent_of_the_gap": 0.4}, "(+3/+1)": {"VASP_eV": 2.89, "dft_eV": 2.89, "difference_as_percent_of_the_gap": 0.1}, "(+1/0)": {"VASP_eV": 4.11, "dft_eV": 4.12, "difference_as_percent_of_the_gap": 0.1}}, "formation_energy_from_the_elements_in_mid_gap": {"VASP_eV": 3.97, "dft_eV": 3.75, "difference_as_percent": -5.7}, "search_by_charge": {"+6": "It found no state more than 0.05 eV lower.", "+5": "It found no state more than 0.05 eV lower.", "+3": "It found no state more than 0.05 eV lower.", "+1": "It found no state more than 0.05 eV lower.", "0": "It found no state more than 0.05 eV lower."}}, "g0w0": {"method": "Our DFT code ran G₀W₀ from r²SCAN, without spin–orbit coupling, on the host's own cell, with a k-mesh of 2×2×2, and on the defect's closed shells, with the supercell's 80 sites and one k-point. A closed shell's quasiparticle gives the level with the atoms held, and our own code corrects that for the cell's size, taking its charge as a point. VASP's energy of the relaxation that follows is added where an electron leaves, and subtracted where one arrives. A level that takes several electrons at once is the mean of its steps. These levels weren't converged in the cell's size or checked against measurements, and a d or f level can depend strongly on the functional from which G₀W₀ starts.", "host's_gap_eV": 6.34, "levels": {"(+6/+5)": {"r²SCAN's_level_as_percent_of_HSE06's_gap": 18, "G₀W₀'s_level_above_its_valence_band_eV": 1.07, "as_percent_of_its_gap": 17, "steps": [{"from_charge": 6, "to_charge": 5, "G₀W₀'s_level_with_the_atoms_held_eV": 2.09, "r²SCAN's_relaxation_energy_eV": 0.9, "change_in_a_larger_supercell_eV": -0.12}]}, "(+1/0)": {"r²SCAN's_level_as_percent_of_HSE06's_gap": 72, "G₀W₀'s_level_above_its_valence_band_eV": 4.35, "as_percent_of_its_gap": 69, "steps": [{"from_charge": 0, "to_charge": 1, "G₀W₀'s_level_with_the_atoms_held_eV": 3.61, "r²SCAN's_relaxation_energy_eV": 0.76, "change_in_a_larger_supercell_eV": -0.01}]}}}}, "HSE06": {"method": {"name": "HSE06 supercell at one k-point, with the atoms relaxed from where r²SCAN left them after a search in PBEsol, and from the structures that were supplied afterwards, and corrected for its size, with r²SCAN's changes of energy in a larger supercell of 160 atoms", "program": "Our DFT code, after the semilocal runs in VASP 6.6.1, with our own scripts for the search, the relaxations and the size correction", "known_error": "As it's run here, against 9 measured levels of interstitials (all in Si or Ge), this method was 0.13 eV off on average, or 12% of the gap (28% at worst), where guessing mid-gap is 26% off. Any that it didn't find in the gap (2) count as at its edge. That missed our pass mark, since it lacked over a fifth of the levels. It gave no value for 1 more. As it's run here, against 33 measured levels of 4d and 5d metals on a site (21 in Si or Ge), this method was 0.12 eV off on average, or 10% of the gap (32% at worst), and mostly too high, where guessing mid-gap is 26% off. Any that it didn't find in the gap (6) count as at its edge. That passed our mark. The tests of the method as it's run here weren't blind: the calculation, and our rules for which values count, were refined after results on those cases had been seen, though nothing was fitted to them."}, "values": {"host_band_gap_eV": 5.71, "stable_charges": [6, 5, 4, 3, 2, 1, 0], "further_charges_may_be_stable": true, "transition_levels": [{"charges": "+6/+5", "above_valence_band_eV": 0.91, "below_conduction_band_eV": 4.8}, {"charges": "+5/+4", "above_valence_band_eV": 1.63, "below_conduction_band_eV": 4.09}, {"charges": "+4/+3", "above_valence_band_eV": 1.65, "below_conduction_band_eV": 4.06}, {"charges": "+3/+2", "above_valence_band_eV": 2.91, "below_conduction_band_eV": 2.8}, {"charges": "+2/+1", "above_valence_band_eV": 3.06, "below_conduction_band_eV": 2.65}, {"charges": "+1/0", "above_valence_band_eV": 4.32, "below_conduction_band_eV": 1.4}], "capture_of_a_carrier": {"charge_before": 2, "captures": "hole", "zero_phonon_line_eV": 2.91, "relaxation_energy_eV": 0.92, "mean_phonon_energy_meV": null, "huang_rhys_factor": null, "classical_barrier_to_nonradiative_capture_eV": null, "emission_peak_if_radiative_eV": 2.0, "emission_width_at_300_K_eV": 0.63}}}, "DD-RSH-CAM": {"method": {"name": "DD-RSH-CAM supercell at one k-point, with the atoms relaxed from where r²SCAN left them after a search in PBEsol, and from the structures that were supplied afterwards, and corrected for its size, with r²SCAN's changes of energy in a larger supercell of 160 atoms", "program": "Our DFT code, after the semilocal runs in VASP 6.6.1, with our own scripts for the search, the relaxations and the size correction", "known_error": "As it's run here, against 9 measured levels of interstitials (all in Si or Ge), this method was 0.23 eV off on average, or 20% of the gap (54% at worst), and mostly too high, where guessing mid-gap is 26% off. Any that it didn't find in the gap (2) count as at its edge. That missed our pass mark, since it lacked over a fifth of the levels. It gave no value for 1 more. As it's run here, against 31 measured levels of 4d and 5d metals on a site (21 in Si or Ge), this method was 0.17 eV off on average, or 13% of the gap (32% at worst), and mostly too high, where guessing mid-gap is 25% off. Any that it didn't find in the gap (6) count as at its edge. That passed our mark. It gave no value for 2 more. The tests of the method as it's run here weren't blind: the calculation, and our rules for which values count, were refined after results on those cases had been seen, though nothing was fitted to them."}, "values": {"host_band_gap_eV": 7.28, "stable_charges": [6, 5, 4, 3, 2, 1, 0], "further_charges_may_be_stable": true, "transition_levels": [{"charges": "+6/+5", "above_valence_band_eV": 1.47, "below_conduction_band_eV": 5.81}, {"charges": "+5/+4", "above_valence_band_eV": 2.24, "below_conduction_band_eV": 5.04}, {"charges": "+4/+3", "above_valence_band_eV": 2.3, "below_conduction_band_eV": 4.98}, {"charges": "+3/+2", "above_valence_band_eV": 3.82, "below_conduction_band_eV": 3.46}, {"charges": "+2/+1", "above_valence_band_eV": 4.03, "below_conduction_band_eV": 3.25}, {"charges": "+1/0", "above_valence_band_eV": 5.32, "below_conduction_band_eV": 1.96}], "capture_of_a_carrier": {"charge_before": 2, "captures": "hole", "zero_phonon_line_eV": 3.82, "relaxation_energy_eV": 0.96, "mean_phonon_energy_meV": null, "huang_rhys_factor": null, "classical_barrier_to_nonradiative_capture_eV": null, "emission_peak_if_radiative_eV": 2.87, "emission_width_at_300_K_eV": 0.66}}}}, "formation_energy_from_the_elements_in_mid_gap": {"about": "The guest comes from its element at 0 K, and any atom that it replaces returns to its own, so no compound limits their chemical potentials. The Fermi level is in the middle of HSE06's gap, and each method has its own lowest charge there. The elements have r²SCAN's structures and magnetic orders in each method, but for weak moments and moves worth under 0.05 eV, and any change that r²SCAN found in a larger supercell is added in each. Unless it's noted otherwise, the r²SCAN and rev-vdW-DF2 values are VASP's, shifted by our DFT code's difference from it on single points in r²SCAN. The HSE06 value comes from the same code and supercells as its levels, with no dispersion forces. The rev-vdW-DF2 value comes from single points in VASP on r²SCAN's structures and spins, at each charge within 0.5 eV of the lowest in r²SCAN. HSE06's and rev-vdW-DF2's formation energies haven't been checked against measurements. The charge in mid-gap is +3 in r²SCAN, +3 in HSE06, +1 in rev-vdW-DF2. HSE06's value rests on elemental Mo, and a hybrid is poorly suited to a metal with partly filled d bands. The shift of VASP's values is 0.23 eV downwards.", "r²SCAN": {"program": "VASP, shifted towards our DFT code", "charge": 3, "energy_eV": 3.75}, "HSE06": {"program": "our DFT code", "charge": 3, "energy_eV": 3.54, "by_charge_with_fermi_level_at_valence_band_top_eV": {"+6": -9.21, "+5": -8.3, "+4": -6.68, "+3": -5.03, "+2": -2.12, "+1": 0.95, "0": 5.27}}, "rev-vdW-DF2": {"program": "VASP, shifted towards our DFT code", "charge": 1, "energy_eV": 3.75}, "agreement": {"on_the_sign": "they agree", "spread_eV": 0.21, "spread_as_percent_of_the_mean_size": 6}}, "explaining_quantities": {"about": "These are for the first supercell, and the charges that came out stable, except those whose energy is only an estimate. Each functional relaxes from the last one's structure, and stops once it's predicted to gain under 8 meV more (16 in r²SCAN, after its first step), so distances may be a few hundredths of an Å off its own minimum, or still the last one's. One k-point can split bonds that should be equal, by as much as 6% for a soft centre in a narrow gap, and so a splitting of that size doesn't show a real distortion. A guest's move off its site may be false too. Orbitals are Kohn–Sham ones at the supercell's one k-point, which misses the band edges, and count from that functional's own valence-band top with no correction for the cell's charge, so they aren't transition levels. The nearest atoms needn't all be bonded.", "host_band_edges_on_r²SCAN's_structure_with_the_mean_potentials_aligned": {"r²SCAN": {"valence_band_top_eV": 0.0, "conduction_band_bottom_eV": 4.45}, "HSE06": {"valence_band_top_eV": -0.68, "conduction_band_bottom_eV": 5.02}}, "host_static_permittivity_in_r²SCAN_principal_values": [15.6, 15.6, 15.6], "r²SCAN": {"moments_and_shares": "within VASP's atomic spheres", "by_charge": {"+6": {"nearest_atoms_Å": {"O": [1.82, 1.9, 1.91, 1.96, 2.01, 2.03]}, "largest_move_of_a_host_atom_Å": 2.51, "the_cell's_moment_μB": 0, "highest_filled_orbital": {"eV": -0.17, "percent_on_the_guest": 0}, "lowest_empty_orbital": {"eV": 1.89, "percent_on_the_guest": 67}}, "+5": {"nearest_atoms_Å": {"O": [1.89, 1.89, 1.89, 2.09, 2.11, 2.15]}, "largest_move_of_a_host_atom_Å": 2.39, "the_cell's_moment_μB": 1, "moment_on_the_guest_μB": 0.76, "highest_filled_orbital": {"eV": 1.3, "percent_on_the_guest": 64}, "lowest_empty_orbital": {"eV": 2.35, "percent_on_the_guest": 72}}, "+3": {"nearest_atoms_Å": {"O": [2.08, 2.08, 2.08, 2.14, 2.14, 2.14]}, "largest_move_of_a_host_atom_Å": 0.51, "the_cell's_moment_μB": 3, "moment_on_the_guest_μB": 2.22, "highest_filled_orbital": {"eV": 1.31, "percent_on_the_guest": 63}, "lowest_empty_orbital": {"eV": 3.18, "percent_on_the_guest": 55}}, "+1": {"nearest_atoms_Å": {"O": [2.17, 2.17, 2.17, 2.17, 2.17, 2.17], "Sc": [2.63, 2.63, 2.63, 2.63, 2.64, 2.64]}, "largest_move_of_a_host_atom_Å": 0.16, "the_cell's_moment_μB": 1, "moment_on_the_guest_μB": 0.78, "highest_filled_orbital": {"eV": 2.17, "percent_on_the_guest": 60}, "lowest_empty_orbital": {"eV": 3.82, "percent_on_the_guest": 64}}, "0": {"nearest_atoms_Å": {"O": [2.2, 2.2, 2.2, 2.2, 2.2, 2.2], "Sc": [2.59, 2.59, 2.59, 2.6, 2.6, 2.6]}, "largest_move_of_a_host_atom_Å": 0.12, "the_cell's_moment_μB": 0, "highest_filled_orbital": {"eV": 3.13, "percent_on_the_guest": 68}, "lowest_empty_orbital": {"eV": 4.7, "percent_on_the_guest": 0}}}}, "HSE06": {"moments_and_shares": "Hirshfeld's and Voronoi's, in our DFT code", "by_charge": {"+6": {"nearest_atoms_Å": {"O": [1.8, 1.88, 1.89, 1.94, 1.99, 2.01]}, "largest_move_of_a_host_atom_Å": 2.51, "the_cell's_moment_μB": 0, "highest_filled_orbital": {"eV": -0.19, "percent_on_the_guest": 0}, "lowest_empty_orbital": {"eV": 3.11, "percent_on_the_guest": 55}}, "+5": {"nearest_atoms_Å": {"O": [1.87, 1.87, 1.88, 2.08, 2.1, 2.14]}, "largest_move_of_a_host_atom_Å": 2.39, "the_cell's_moment_μB": 1, "moment_on_the_guest_μB": 0.73, "highest_filled_orbital": {"eV": 1.27, "percent_on_the_guest": 53}, "lowest_empty_orbital": {"eV": 3.68, "percent_on_the_guest": 60}}, "+4": {"nearest_atoms_Å": {"O": [1.94, 1.99, 2.0, 2.05, 2.1, 2.1]}, "largest_move_of_a_host_atom_Å": 0.58, "the_cell's_moment_μB": 2, "moment_on_the_guest_μB": 1.4, "highest_filled_orbital": {"eV": 1.32, "percent_on_the_guest": 51}, "lowest_empty_orbital": {"eV": 3.29, "percent_on_the_guest": 53}}, "+3": {"nearest_atoms_Å": {"O": [2.07, 2.07, 2.07, 2.13, 2.13, 2.13]}, "largest_move_of_a_host_atom_Å": 0.51, "the_cell's_moment_μB": 3, "moment_on_the_guest_μB": 2.09, "highest_filled_orbital": {"eV": 1.48, "percent_on_the_guest": 53}, "lowest_empty_orbital": {"eV": 4.51, "percent_on_the_guest": 42}}, "+2": {"nearest_atoms_Å": {"O": [2.11, 2.11, 2.12, 2.12, 2.12, 2.12]}, "largest_move_of_a_host_atom_Å": 0.23, "the_cell's_moment_μB": 2, "moment_on_the_guest_μB": 1.4, "highest_filled_orbital": {"eV": 2.56, "percent_on_the_guest": 50}, "lowest_empty_orbital": {"eV": 4.11, "percent_on_the_guest": 44}}, "+1": {"nearest_atoms_Å": {"O": [2.16, 2.16, 2.16, 2.16, 2.16, 2.16], "Sc": [2.63, 2.63, 2.63, 2.63, 2.64, 2.64]}, "largest_move_of_a_host_atom_Å": 0.15, "the_cell's_moment_μB": 1, "moment_on_the_guest_μB": 0.73, "highest_filled_orbital": {"eV": 2.61, "percent_on_the_guest": 51}, "lowest_empty_orbital": {"eV": 5.2, "percent_on_the_guest": 46}}, "0": {"nearest_atoms_Å": {"O": [2.19, 2.19, 2.19, 2.19, 2.19, 2.19], "Sc": [2.59, 2.59, 2.59, 2.6, 2.6, 2.6]}, "largest_move_of_a_host_atom_Å": 0.11, "the_cell's_moment_μB": 0, "highest_filled_orbital": {"eV": 3.65, "percent_on_the_guest": 56}, "lowest_empty_orbital": {"eV": 5.96, "percent_on_the_guest": 0}}}}, "DD-RSH-CAM": {"moments_and_shares": "Hirshfeld's and Voronoi's, in our DFT code", "by_charge": {"+6": {"nearest_atoms_Å": {"O": [1.79, 1.87, 1.87, 1.93, 1.99, 2.0]}, "largest_move_of_a_host_atom_Å": 2.49, "the_cell's_moment_μB": 0, "highest_filled_orbital": {"eV": -0.2, "percent_on_the_guest": 0}, "lowest_empty_orbital": {"eV": 4.36, "percent_on_the_guest": 56}}, "+5": {"nearest_atoms_Å": {"O": [1.86, 1.86, 1.87, 2.07, 2.1, 2.13]}, "largest_move_of_a_host_atom_Å": 2.38, "the_cell's_moment_μB": 1, "moment_on_the_guest_μB": 0.76, "highest_filled_orbital": {"eV": 1.11, "percent_on_the_guest": 52}, "lowest_empty_orbital": {"eV": 4.98, "percent_on_the_guest": 61}}, "+4": {"nearest_atoms_Å": {"O": [1.94, 1.99, 1.99, 2.05, 2.08, 2.11]}, "largest_move_of_a_host_atom_Å": 0.58, "the_cell's_moment_μB": 2, "moment_on_the_guest_μB": 1.46, "highest_filled_orbital": {"eV": 1.23, "percent_on_the_guest": 51}, "lowest_empty_orbital": {"eV": 4.58, "percent_on_the_guest": 54}}, "+3": {"nearest_atoms_Å": {"O": [2.07, 2.07, 2.07, 2.14, 2.14, 2.14]}, "largest_move_of_a_host_atom_Å": 0.5, "the_cell's_moment_μB": 3, "moment_on_the_guest_μB": 2.19, "highest_filled_orbital": {"eV": 1.36, "percent_on_the_guest": 54}, "lowest_empty_orbital": {"eV": 5.91, "percent_on_the_guest": 40}}, "+2": {"nearest_atoms_Å": {"O": [2.11, 2.11, 2.12, 2.12, 2.12, 2.12]}, "largest_move_of_a_host_atom_Å": 0.22, "the_cell's_moment_μB": 2, "moment_on_the_guest_μB": 1.46, "highest_filled_orbital": {"eV": 2.95, "percent_on_the_guest": 53}, "lowest_empty_orbital": {"eV": 5.6, "percent_on_the_guest": 43}}, "+1": {"nearest_atoms_Å": {"O": [2.16, 2.16, 2.16, 2.16, 2.16, 2.16], "Sc": [2.63, 2.63, 2.63, 2.63, 2.63, 2.63]}, "largest_move_of_a_host_atom_Å": 0.15, "the_cell's_moment_μB": 1, "moment_on_the_guest_μB": 0.75, "highest_filled_orbital": {"eV": 3.01, "percent_on_the_guest": 53}, "lowest_empty_orbital": {"eV": 6.67, "percent_on_the_guest": 43}}, "0": {"nearest_atoms_Å": {"O": [2.19, 2.19, 2.19, 2.2, 2.2, 2.2], "Sc": [2.58, 2.58, 2.58, 2.59, 2.59, 2.59]}, "largest_move_of_a_host_atom_Å": 0.11, "the_cell's_moment_μB": 0, "highest_filled_orbital": {"eV": 4.12, "percent_on_the_guest": 57}, "lowest_empty_orbital": {"eV": 7.52, "percent_on_the_guest": 0}}}}}, "structure": {"host": {"relaxed_in": "r²SCAN", "relaxed_by": "our DFT code", "cell": {"a": 9.834}, "sites": [["Sc", "8a", 0, 0, 0], ["Sc", "24d", 0.2859, 0, 0.25], ["O", "48e", 0.0955, 0.1415, 0.6312]], "starting_structure": "a measured one from the Crystallography Open Database"}, "defect_in_r²SCAN": {"supercell_vectors_Å": [[0.0, 0.0, -9.834], [0.0, 9.834, 0.0], [9.834, 0.0, 0.0]], "the_16_nearest_atoms_from_the_guest_by_charge_Å": {"+6": [["O", 1.14, 1.36, 0.42], ["O", 1.19, -1.15, 0.95], ["O", -1.32, 0.97, 0.98], ["O", -0.96, 0.74, -1.55], ["O", -1.32, -1.47, 0.33], ["O", 0.7, -1.11, -1.55], ["Sc", -1.39, -1.42, -1.89], ["Sc", -0.08, 2.43, 2.01], ["Sc", 2.46, 0.28, 2.0], ["Sc", -0.1, -2.63, 2.02], ["Sc", -2.62, -0.48, 1.99], ["Sc", -2.23, 2.41, -0.56], ["Sc", 2.05, -2.6, -0.54], ["O", 0.86, 0.97, 3.18], ["O", -1.06, -1.18, 3.2], ["Sc", 2.79, 2.39, -0.6]], "+5": [["O", 1.19, -1.17, 0.88], ["O", 1.18, 1.42, 0.4], ["O", -1.34, 0.98, 0.91], ["O", -1.03, 0.76, -1.65], ["O", -1.41, -1.55, 0.25], ["O", 0.72, -1.15, -1.66], ["Sc", -1.35, -1.37, -1.88], ["Sc", -0.07, 2.43, 1.92], ["Sc", 2.44, 0.29, 1.92], ["Sc", -0.14, -2.64, 1.91], ["Sc", -2.64, -0.5, 1.89], ["Sc", -2.24, 2.38, -0.64], ["Sc", 2.02, -2.61, -0.63], ["O", 0.84, 0.96, 3.12], ["O", -1.08, -1.19, 3.13], ["Sc", 2.75, 2.37, -0.66]], "+3": [["O", -2.08, 0.09, 0.05], ["O", 0.05, -2.08, 0.1], ["O", 0.1, 0.05, -2.08], ["O", -0.25, 2.12, 0.05], ["O", 0.05, -0.25, 2.12], ["O", 2.12, 0.05, -0.25], ["Sc", -1.52, -1.52, -1.52], ["Sc", 1.38, 1.76, -1.39], ["Sc", -1.39, 1.38, 1.76], ["Sc", 1.76, -1.39, 1.38], ["O", 0.12, 2.41, 2.77], ["O", 2.41, 2.76, 0.11], ["O", 2.77, 0.12, 2.41], ["O", -2.57, -0.26, -2.68], ["O", -0.26, -2.68, -2.57], ["O", -2.68, -2.57, -0.26]], "+1": [["O", 1.07, 1.18, -1.47], ["O", -1.47, -1.07, -1.18], ["O", -1.18, 1.48, 1.07], ["O", 1.18, -1.48, -1.07], ["O", -1.07, -1.18, 1.47], ["O", 1.47, 1.07, 1.18], ["Sc", -0.02, 0.35, 2.61], ["Sc", 0.02, -0.35, -2.61], ["Sc", 2.61, 0.01, -0.35], ["Sc", -2.61, -0.02, 0.35], ["Sc", -0.35, -2.61, -0.02], ["Sc", 0.35, 2.61, 0.02], ["O", 3.41, -1.07, 1.18], ["O", -1.07, 1.18, -3.41], ["O", 1.07, -1.18, 3.41], ["O", -3.41, 1.07, -1.18]], "0": [["O", 1.11, 1.16, -1.5], ["O", -1.17, 1.49, 1.11], ["O", -1.5, -1.12, -1.17], ["O", 1.5, 1.11, 1.17], ["O", 1.17, -1.5, -1.11], ["O", -1.11, -1.17, 1.5], ["Sc", 0.34, 2.57, -0.01], ["Sc", -0.01, -0.34, -2.57], ["Sc", -2.57, 0.01, 0.34], ["Sc", 0.01, 0.33, 2.58], ["Sc", 2.58, -0.02, -0.34], ["Sc", -0.34, -2.58, 0.01], ["O", -1.18, 3.42, -1.07], ["O", -1.07, 1.18, -3.42], ["O", -3.43, 1.07, -1.18], ["O", 1.08, -1.19, 3.43]]}}}, "notes": {"on all the methods": ["Charges from +6 to 0 were calculated, in a supercell of 80 atoms whose images lie 9.8 Å apart. There, at one mean-value k-point, away from Γ, VASP relaxed 113 defect structures with PBEsol, and then, with r²SCAN, the best at each charge that the defect held. A relaxation stops, often at its first step in the second functional, once it is predicted to gain under 4 meV more in the first or 8 meV in the second (16 after its first step), and that gain is counted. One that runs out of steps may have up to 50 meV left. The size correction (after Kumagai and Oba) uses a static permittivity of 15.6. Of the structures in PBEsol, 84 began from random places, at charges of +6, +5, +4, +3, +2, +1 and 0. Where PBEsol left other forms near the best there, the lowest few were relaxed in r²SCAN too. Last, three in PBEsol began from the best structure of a nearby charge. That stage found no clearly lower state that is counted. Since the first supercell's size can decide between close structures, one more of them, at a charge of +4, was relaxed in r²SCAN in a larger one too. No clearly lower state came of that. After all that, two more structures were supplied, since other runs of ours suggested a lower state or a further stable charge. At +6 and +5 there were two that we had reached by relaxations, at this charge or others, from a structure that our searches by DFT had found for another guest in this crystal. Each was relaxed in r²SCAN in the first supercell and, if it was sound there, in the larger one, which decides. That lowered r²SCAN's own state by 0.46 eV at +6 and 0.36 eV at +5. Each form that we had reached so was also tried in PBEsol at any nearby charge where it seemed promising, and only the best were supplied.", "But for what was supplied, only its likeliest places and some random ones were calculated, so a lower one may have been missed.", "A guest that takes a host atom's site, and leaves that atom between the others, can count as this defect too, but the search often misses such forms. The values aren't compared with those of the two as separate defects, which may cost less.", "At a charge of +6 and +5 it has in effect taken one Sc's site in the first supercell, so the atom without a site is the host's.", "Only the nearest neighbours are listed, so longer bonds may be left out.", "Every value leaves out spin–orbit coupling, which in r²SCAN hardly changes the host's gap.", "The host was relaxed with its symmetry kept. On a coarser k-mesh that both codes took, VASP's gap with the supercell's PAW files differs from our DFT code's in HSE06 by −0.010 eV (−0.2%), and in DD-RSH-CAM by +0.015 eV (+0.2%).", "DD-RSH-CAM's share of exact exchange comes from the electronic permittivity in r²SCAN, and wasn't made self-consistent. Fitted to the screening in the random-phase approximation on r²SCAN's bands, its inverse range is 1.45 Å⁻¹.", "The search can still miss a lower structure. In 91 settled defects of a random sample, twelve further random starting structures at each charge that they held lowered the least energy at some Fermi level by over 0.1 eV in 11, in r²SCAN's first supercell. The median of those falls was 0.4 eV (17% of the gap), and the largest 1.9 eV. Counting unstable charges too, 27 of 424 states fell by over 0.1 eV. This record's values include no such further random structures.", "To scale any error here, 0.1 eV is 1.8% of this crystal's gap in HSE06. The tests and other runs of ours that the methods' notes cite mostly used earlier builds of the programs."], "on r²SCAN": ["Aligned by the mean electrostatic potential, HSE06's valence-band top lies 0.68 eV below r²SCAN's, and its conduction-band bottom 0.57 eV above r²SCAN's, whose gap is 4.45 eV with the supercell's settings. Unless it is said below, a deep level stays put while those edges move, so its depth changes by that edge's shift.", "With r²SCAN, VASP also relaxed the states that are stable or nearly so in a larger supercell, of 160 atoms whose images lie 13.9 Å apart, and corrected them likewise. That changed their energies by +0.34 eV at +6, +0.22 eV at +5, −0.08 eV at +4, −0.06 eV at +3, −0.03 eV at +2, −0.02 eV at +1 and −0.03 eV at 0. The results include those changes, while the structures and the relaxation that follows a capture are the first cell's. Any other charge takes the change of the nearest one that was repeated. A still larger cell might move (+6/+5) and (+5/+3) by up to as much again, either way.", "The level (+5/+3) takes more than one electron at once, but there the charge +4 lies 0.02 eV higher, so near that a negative U isn't shown. The level (+3/+1) takes more than one electron at once, but there the charge +2 lies 0.02 eV higher, so near that a negative U isn't shown.", "At a charge of +5, with one unpaired electron and 79% of the atoms' spin on one Mo, it has 6 O at 1.89 to 2.15 Å, and one Sc atom has moved 2.4 Å away from it. At a charge of +6, it has 6 O at 1.82 to 2.03 Å, and one Sc atom has moved 2.5 Å away from it. At a charge of +1, with one unpaired electron and 85% of the atoms' spin on one Mo, it has 6 O at 2.17 Å and 6 Sc at 2.63 Å. At a charge of 0, it has 6 O at 2.20 Å and 6 Sc at 2.59 Å.", "Of that relaxation, 0.31 eV is the correction for the cell's size, mostly for the ions' polarisation beyond it. The motion and its forces are only those within the cell. By the forces that set off that motion, the phonons' mean energy is 71 meV, and so the Huang–Rhys factor is 11. That makes the band 0.56 eV wide at half its height in the cold, and 0.59 eV at 300 K. The two states' parabolas cross 1.4 eV up, which is the classical barrier to capture without light. Any error in HSE06's gap passes into these energies. That isn't among the levels above, since the state at a charge of +2 misses being stable by 0.02 eV where it comes nearest. In that state, with two unpaired electrons and 80% of the atoms' spin on one Mo, it has 6 O at 2.13 Å. Stiff modes rule the phonons' mean energy, so the Huang–Rhys factor is a lower bound. This isn't the light of a transition within Mo's own d or f shells, which wasn't calculated. The hole is taken from its band's edge, though by this method it first traps itself in this crystal, by 0.43 eV, which would lower the zero-phonon line by as much. In our tests of an earlier version of this method in GaN, emission peaks were 0.15 to 0.9 eV too low, or 4 to 26% of its gap.", "Where Mo has a partly filled d or f shell, its levels are less sure, since r²SCAN misplaces such a shell. No run was made at a negative charge, since the search stops where PBEsol shows no level of the defect's own for more electrons, so such a state isn't ruled out. At a charge of +6 the correction for the cell's size is 5.3 eV. It takes the charge as a point, and hasn't been tested here at so high a charge, so what rests on that state is less sure than usual.", "With the Fermi level less than 1.62 eV above the valence-band top its energy is below zero, so it would form until it had pushed the Fermi level back.", "The size correction reaches 5.3 eV in the first supercell, so the energy at a charge of +6, +5, +4 and +3 is less sure. HSE06 often makes so wide a gap too narrow, by a few tenths of an eV or, in the widest, by over 2 eV, so levels may lie further from one edge or both than is given, and one just inside the true gap may be missed. The edges' error also passes into the formation energies of charged states, and of those with a shallow or localised carrier.", "The chemical potentials rest on energies at 0 K in r²SCAN, by our DFT code, of the elements, the host and any competing phases, each relaxed within its symmetry and searched for lower magnetic states in small cells. Those phases were picked from lists of known and predicted crystals by earlier calculations and learned potentials' estimates, so one may have been missed. Unmeasured cells that seem to be only the host with a little of the guest weren't counted."], "on HSE06": ["Our DFT code then relaxed the perfect cell and ten of the defect's structures in HSE06, on the same lattice. The perfect cell's atoms moved by up to 0.01 Å, which gained 0.01 eV, and the defect's structures were given the same moves beforehand. The valence-band top and the gap of 5.71 eV are HSE06's by our DFT code for the crystal's own cell, whose atoms were relaxed likewise, but on a k-mesh and with its symmetry kept. That widened the gap by 0.02 eV.", "At each structure's end our DFT code searched for a lower electronic state, with the net spin free. The atoms were held in that search, so it can miss a state that is lower only once they have moved. For the states that count it found none more than 0.03 eV lower.", "Last, this hybrid relaxed the defect straight from each supplied structure. At +6 and +5 that gave the state that counts, whose gain on relaxing is from there.", "With r²SCAN, VASP also relaxed the states that are stable or nearly so in a larger supercell, of 160 atoms whose images lie 13.9 Å apart, and corrected them likewise. That changed their energies by +0.34 eV at +6, +0.22 eV at +5, −0.08 eV at +4, −0.06 eV at +3, −0.03 eV at +2, −0.02 eV at +1 and −0.03 eV at 0. HSE06 wasn't run in that cell, and its energies at those charges are given the same changes. A still larger cell might move a level by up to as much again, either way. Any other charge takes the change of the nearest one that was repeated.", "As the Fermi level rises through the gap, the defect's charge goes from +6 to +5, then +4, then +3, then +2, then +1, then 0. (+6/+5) lies 0.91 eV above the valence-band top and 4.80 eV below the conduction-band bottom. (+5/+4) lies 1.63 eV above the valence-band top and 4.09 eV below the conduction-band bottom. (+4/+3) lies 1.65 eV above the valence-band top and 4.06 eV below the conduction-band bottom. (+3/+2) lies 2.91 eV above the valence-band top and 2.80 eV below the conduction-band bottom. (+2/+1) lies 3.06 eV above the valence-band top and 2.65 eV below the conduction-band bottom. (+1/0) lies 4.32 eV above the valence-band top and 1.40 eV below the conduction-band bottom. No negative state was found to be stable in the gap.", "Counting from the valence-band top, the study from r²SCAN's energies, in HSE06's gap of 5.69 eV on r²SCAN's structure, has (+6/+5) at 1.05 eV; (+5/+3) at 1.65 eV; (+3/+1) at 2.89 eV; (+1/0) at 4.11 eV.", "At a charge of +4, with two unpaired electrons and 70% of the atoms' spin on one Mo, it has 6 O at 1.94 to 2.10 Å. At a charge of +5, with one unpaired electron and 73% of the atoms' spin on one Mo, it has 6 O at 1.87 to 2.14 Å, and one Sc atom has moved 2.4 Å away from it. At a charge of +3, with three unpaired electrons and 70% of the atoms' spin on one Mo, it has 6 O at 2.07 to 2.13 Å. At a charge of +6, it has 6 O at 1.80 to 2.01 Å, and one Sc atom has moved 2.5 Å away from it. At a charge of +2, with two unpaired electrons and 70% of the atoms' spin on one Mo, it has 6 O at 2.12 Å.", "The defect's own relaxation in HSE06 gained 0.06 eV at +6, 0.04 eV at +5, 0.05 eV at +4, 0.03 eV at +3, 0.02 eV at +2, 0.01 eV at +1 and 0.01 eV at 0.", "At a charge of +2 the defect can capture a hole from the valence-band top, which frees 2.91 eV. The atoms then rearrange, by 21.1 amu^½ Å in mass-weighted distance, and give 0.92 eV to phonons, so the emission peaks at 2.00 eV. Of that relaxation, 0.33 eV is the correction for the cell's size, mostly for the ions' polarisation beyond it. The motion and its forces are only those within the cell. An atom moves by 1.5 Å or more, even to the nearest copy of the final structure. Any error in HSE06's gap passes into these energies. One pair of parabolas doesn't describe so long a move, so the phonons' energy, the Huang–Rhys factor and the barrier can't be trusted. This isn't the light of a transition within Mo's own d or f shells, which wasn't calculated. This hybrid's light, as it's calculated here, wasn't checked against measurement.", "Where Mo has a partly filled d or f shell, its levels are less sure, since its starting structures and spins come mostly from semilocal functionals, and a hybrid too can misplace such a shell. No run was made at a negative charge, since the search stops where PBEsol shows no level of the defect's own for more electrons, so such a state isn't ruled out. At a charge of +6 the correction for the cell's size is 3.8 eV. It takes the charge as a point, and hasn't been tested here at so high a charge, so what rests on that state is less sure than usual.", "The charges +4 and +2 are stable by 0.07 eV at most, which is within this method's error, so they may not all be stable. HSE06 often makes so wide a gap too narrow, by a few tenths of an eV or, in the widest, by over 2 eV, so levels may lie further from one edge or both than is given, and one just inside the true gap may be missed."], "on DD-RSH-CAM": ["Our DFT code then relaxed the perfect cell and ten of the defect's structures in DD-RSH-CAM, on the same lattice. The perfect cell's atoms moved by up to 0.01 Å, which gained 0.05 eV, and the defect's structures were given the same moves beforehand. The valence-band top and the gap of 7.28 eV are DD-RSH-CAM's by our DFT code for the crystal's own cell, whose atoms were relaxed likewise, but on a k-mesh and with its symmetry kept. That widened the gap by 0.05 eV. DD-RSH-CAM's share of exact exchange falls from 100% at short range to 24% at long range, which is the inverse of the crystal's electronic permittivity, and is half way between at 0.3 Å.", "At each structure's end our DFT code searched for a lower electronic state, with the net spin free. The atoms were held in that search, so it can miss a state that is lower only once they have moved. For the states that count it found none more than 0.03 eV lower.", "Last, this hybrid relaxed the defect straight from each supplied structure. At +6 and +5 that gave the state that counts, whose gain on relaxing is from there.", "With r²SCAN, VASP also relaxed the states that are stable or nearly so in a larger supercell, of 160 atoms whose images lie 13.9 Å apart, and corrected them likewise. That changed their energies by +0.34 eV at +6, +0.22 eV at +5, −0.08 eV at +4, −0.06 eV at +3, −0.03 eV at +2, −0.02 eV at +1 and −0.03 eV at 0. DD-RSH-CAM wasn't run in that cell, and its energies at those charges are given the same changes. A still larger cell might move a level by up to as much again, either way. Any other charge takes the change of the nearest one that was repeated.", "As the Fermi level rises through the gap, the defect's charge goes from +6 to +5, then +4, then +3, then +2, then +1, then 0. (+6/+5) lies 1.47 eV above the valence-band top and 5.81 eV below the conduction-band bottom. (+5/+4) lies 2.24 eV above the valence-band top and 5.04 eV below the conduction-band bottom. (+4/+3) lies 2.30 eV above the valence-band top and 4.98 eV below the conduction-band bottom. (+3/+2) lies 3.82 eV above the valence-band top and 3.46 eV below the conduction-band bottom. (+2/+1) lies 4.03 eV above the valence-band top and 3.25 eV below the conduction-band bottom. (+1/0) lies 5.32 eV above the valence-band top and 1.96 eV below the conduction-band bottom. No negative state was found to be stable in the gap.", "Counting from the valence-band top, the study from r²SCAN's energies, in HSE06's gap of 5.7 eV, has (+6/+5) at 1.05 eV; (+5/+3) at 1.65 eV; (+3/+1) at 2.89 eV; (+1/0) at 4.11 eV. That puts (+6/+5) 4.65 eV, (+5/+3) 4.04 eV, (+3/+1) 2.80 eV and (+1/0) 1.58 eV below HSE06's conduction-band bottom.", "At a charge of +4, with two unpaired electrons and 73% of the atoms' spin on one Mo, it has 6 O at 1.94 to 2.11 Å. At a charge of +5, with one unpaired electron and 76% of the atoms' spin on one Mo, it has 6 O at 1.86 to 2.13 Å, and one Sc atom has moved 2.4 Å away from it. At a charge of +3, with three unpaired electrons and 73% of the atoms' spin on one Mo, it has 6 O at 2.07 to 2.14 Å. At a charge of +6, it has 6 O at 1.79 to 2.00 Å, and one Sc atom has moved 2.5 Å away from it. At a charge of +2, with two unpaired electrons and 73% of the atoms' spin on one Mo, it has 6 O at 2.12 Å.", "The defect's own relaxation in DD-RSH-CAM gained 0.16 eV at +6, 0.10 eV at +5, 0.12 eV at +4, 0.06 eV at +3, 0.02 eV at +2, 0.02 eV at +1 and 0.02 eV at 0.", "At a charge of +2 the defect can capture a hole from the valence-band top, which frees 3.82 eV. Of that relaxation, 0.30 eV is the correction for the cell's size, mostly for the ions' polarisation beyond it. The motion and its forces are only those within the cell. An atom moves by 1.5 Å or more, even to the nearest copy of the final structure. Any error in DD-RSH-CAM's gap passes into these energies. One pair of parabolas doesn't describe so long a move, so the phonons' energy, the Huang–Rhys factor and the barrier can't be trusted. This isn't the light of a transition within Mo's own d or f shells, which wasn't calculated. This hybrid's light, as it's calculated here, wasn't checked against measurement.", "Where Mo has a partly filled d or f shell, its levels are less sure, since its starting structures and spins come mostly from semilocal functionals, and a hybrid too can misplace such a shell. No run was made at a negative charge, since the search stops where PBEsol shows no level of the defect's own for more electrons, so such a state isn't ruled out. At a charge of +6 the correction for the cell's size is 4.0 eV. It takes the charge as a point, and hasn't been tested here at so high a charge, so what rests on that state is less sure than usual.", "The charges +4 and +2 are stable by 0.11 eV at most, which is within this method's error, so they may not all be stable. In our tests on oxides of Zn, Cd or main-group metals, DD-RSH-CAM's gap was usually wider than the measured one, in nine of them by 0.7 eV on average. So this gap may be too wide, and levels may lie nearer one edge or both than is given."]}, "run_times": ["HSE06 single point, with a search for lower states, in our DFT code (80 atoms): 18 s on one H200.", "HSE06 relaxation, with a search for lower states, in our DFT code (80 atoms): 15 s on one H200.", "HSE06 band edges of the host in our DFT code (40 atoms): 44 s on 16 vCPUs (AMD EPYC).", "HSE06 relaxation of the host's own cell in our DFT code (40 atoms): 368 s on 8 vCPUs (Intel Xeon).", "HSE06 band edges of the host in our DFT code (40 atoms): 79 s on 8 vCPUs (AMD EPYC).", "HSE06 relaxation, with a search for lower states, in our DFT code, 9 runs (81 atoms): 618 to 4,142 s each on 8 vCPUs (AMD EPYC, Intel Xeon).", "DD-RSH-CAM single point, with a search for lower states, in our DFT code, 2 runs (80 to 81 atoms): 509 to 774 s each on 8 vCPUs (AMD EPYC).", "DD-RSH-CAM relaxation, with a search for lower states, in our DFT code, 10 runs (80 to 81 atoms): 453 to 11,063 s each on 8 vCPUs (AMD EPYC, Intel Xeon).", "DD-RSH-CAM band edges of the host in our DFT code, 2 runs (40 atoms): 67 to 193 s each on 16 vCPUs (AMD EPYC, Intel Xeon).", "DD-RSH-CAM relaxation of the host's own cell in our DFT code (40 atoms): 847 s on 8 vCPUs (Intel Xeon).", "HSE06 relaxation, with a search for lower states, in our DFT code, 2 runs (81 atoms): 19 to 28 s each on one H100.", "HSE06 single point, with a search for lower states, in our DFT code (81 atoms): 437 s on 8 vCPUs (AMD EPYC).", "DD-RSH-CAM relaxation, with a search for lower states, in our DFT code, 2 runs (81 atoms): 30 to 56 s each on one H100.", "HSE06 single point of a reference in our DFT code (1 atoms): 21 s on 8 vCPUs (AMD EPYC).", "r²SCAN single point, with a search for lower states, in our DFT code, 6 runs (80 to 81 atoms): 50 to 196 s each on 8 vCPUs (AMD EPYC, Intel Xeon).", "r²SCAN single point of a reference in our DFT code (1 atoms): 4 s on 8 vCPUs (AMD EPYC).", "G₀W₀ of the host in our DFT code (40 atoms): 17 s on 16 vCPUs (AMD EPYC).", "G₀W₀ of a doped supercell in our DFT code, 2 runs (81 atoms): 67 to 125 s each on 16 vCPUs (AMD EPYC, Intel Xeon)."]}